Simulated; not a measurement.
{"formula": "Al2GeS", "space_group": "I-42d", "property": "refractive index and optical absorption", "method": {"name": "r²SCAN by independent particles, moved to HSE06's gap, without excitons, local fields, phonons or spin–orbit coupling", "program": "dft", "known_error": "In our tests on 54 crystals with direct gaps over 1.2 eV, it missed the refractive index measured below the gap by 3% on average, while Abbe numbers were about a quarter too high, and absorption near the edge was often only half the measured."}, "notes": ["The onsets share the error of HSE06's gap. In our tests on 150 semiconductors to which it gave 1 to 4 eV, HSE06 missed the measured gap by 0.3 eV on average, and was up to about 1 eV too narrow in ionic ones.", "The remaining notes are on the crystal's structure and ground state.", "The gap in r²SCAN is typically 20 to 30% too narrow, by our tests."], "structure": {"cell": {"a": 5.563, "c": 11.317}, "sites": [["Al", "8d", 0.2485, 0.25, 0.125], ["Ge", "4a", 0, 0, 0], ["S", "4b", 0, 0, 0.5]], "relaxed_in": "r²SCAN", "starting_structure": "a calculated one from the Alexandria database"}, "values": {"refractive_index_at_long_wavelengths": 2.95, "electronic_permittivity": 8.69, "refractive_index_at_589_nm": 3.37, "refractive_index_at_589_nm_by_polarisation": {"across c": 3.33, "along c": 3.44}, "birefringence_at_long_wavelengths": 0.067, "birefringence_at_589_nm": 0.11, "abbe_number": null, "onset_of_direct_absorption_at_1_per_μm_eV": 2.34, "onset_above_band_gap_eV": 0.57, "onset_of_direct_absorption_at_10_per_μm_eV": 2.78, "direct_absorption_at_589_nm_per_μm": 0, "efficiency_of_an_ideal_solar_cell_0.5_μm_thick_by_direct_absorption_percent": 11.3}, "ground_state": {"method": "r²SCAN", "program": "dft", "energy_above_hull_meV_per_atom": 41, "magnetic_order": "none"}, "notes_on_the_results": {"notes": ["Every transition is moved up by 0.30 eV, which makes the least direct gap 2.14 eV, as in HSE06. The band gap in HSE06 is 1.77 eV, and without phonons nothing is absorbed between the two.", "The transition across r²SCAN's least direct gap, at Γ, is forbidden or nearly so: its Kane energy 2|p|²/m is under 0.01 eV. The first transition at that point whose mean Kane energy is 1 eV or more lies 0.56 eV higher.", "Some polarisation reaches 1 per μm at 2.31 eV, and at 2.52 eV all of them do, a spread of 0.20 eV. By axis, it is first reached at 2.31 eV across c and 2.52 eV along c.", "Up to 9 eV, the mean ε₂, smoothed, has a peak of 17 at 4.4 eV.", "The mean index rises by 0.5110 from 656 to 486 nm, for an Abbe number of 4.6, which doesn't count, since the crystal absorbs at or near those wavelengths.", "Sunlight (AM1.5G) offers 20.4 mA/cm² above the band gap of 1.77 eV, of which a film 500 nm thick on a mirror, with no reflection at its front, absorbs 8.4 by direct transitions. With only the radiative loss of a perfect absorber with that gap, a film's efficiency would be 11.3%. With so indirect a gap a real film also absorbs with a phonon's help, as silicon does, and could be far more efficient."]}, "run_times": {"this_property": ["HSE06 single point with band energies (8 atoms, 5×5×5 k-mesh, bands at 6 k-points): 19 s on 16 vCPUs (AMD EPYC).", "r²SCAN single point with independent-particle optics, 2 runs (8 atoms, 5×5×5 k-mesh): 8 s (1 k-point for the optics, 14 empty bands) and 36 s (34 empty bands) on 4 vCPUs (AMD EPYC).", "Together these used 8.0 vCPU-minutes."]}}